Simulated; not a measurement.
{"formula": "HfAs2", "space_group": "Pnma", "property": "surface energy and work function", "of": {"face": "(2 1 0)", "termination": "Hf, with As at 0.29 Å beneath it as cut"}, "method": {"name": "r²SCAN on a slab", "program": "dft", "known_error": "In our r²SCAN tests, work functions were 0.2 eV too low on average and up to 0.7 (37 faces of 16 crystals), and five elements' mean surface energies within 21% of measurement; compounds' are untested."}, "notes": ["The surface stress is rough: in our test on one face of a metal, it went from 0.8 to 1.9 N/m with the mesh and the thickness.", "The cut breaks 17.7 Hf–As (2.80 to 2.87 Å) and 6.7 As–As (2.56 to 2.91 Å) bonds per nm², for the two new faces together.", "The slab is bare and stoichiometric. A learned potential (PET-OMat) chose its cut and starting positions, from which r²SCAN relaxed it. A reconstruction may have been missed, and no other thickness was tried.", "The values leave out spin–orbit coupling."], "caution": "The crystal's structure or ground state is in some doubt; see the notes after the results.", "structure": {"cell": {"a": 6.801, "b": 3.697, "c": 8.975}, "sites": [["Hf", "4c", 0.2262, 0.25, 0.1618], ["As", "4c", 0.0816, 0.25, 0.8522], ["As", "4c", 0.1183, 0.25, 0.4579]], "relaxed_in": "r²SCAN", "starting_structure": "a calculated one from the Materials Project", "slab": {"atoms": 60, "thickness_A": 12.5, "surface_cell": {"a": 8.98, "b": 10.05, "gamma": 90.0}}}, "values": {"surface_energy_J_per_m2": 0.97, "work_function_eV": 4.6, "tensile_surface_stress_averaged_over_directions_N_per_m": 2.1, "outer_atoms_move_out_from_slab_middle_A": {"Hf": -0.36}}, "ground_state": {"method": "r²SCAN", "program": "dft", "energy_above_hull_meV_per_atom": 0, "magnetic_order": "none"}, "notes_on_the_results": {"notes": ["The remaining notes are on the crystal's structure and ground state.", "Learned potentials relaxed some other structures of this formula and put them higher, and DFT didn't calculate them, so one may still be lower."]}, "run_times": {"this_property": ["The learned potential PET-OMat, first guess at the structure, which DFT may not use (12 atoms): 7 s on 4 vCPUs (Intel Xeon).", "The learned potential PET-OMat, screening and relaxations of candidate slabs, 3 runs (at most 112 atoms): from 46 s (1 face) to 4.0 min (14 faces) on 16 vCPUs (AMD EPYC), summing to 5.5 min.", "r²SCAN relaxation in a fixed cell, 3 runs (cell with vacuum, 6 steps): from 41 s (24 atoms, 50 k-points) to 2.2 min (60 atoms, 20 k-points) on 16 vCPUs (AMD EPYC), summing to 4.1 min.", "r²SCAN single point, 6 runs: from 17 s (12 atoms, 960 k-points) to 2.7 min (60 atoms, 42 k-points, cell with vacuum) on 16 vCPUs (AMD EPYC), summing to 5.5 min.", "Together these used 4.0 vCPU-hours.", "These runs were for 3 cuts of its faces together."]}}